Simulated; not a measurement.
{"formula": "VCoCuGa", "space_group": "F-43m", "property": "orbital make-up of the electronic states", "method": {"name": "r²SCAN, with Löwdin's projections of the states", "program": "our DFT code", "known_error": "In our tests on 61 crystals, our DFT code and VASP agreed within 0.05 eV on a centre and 1 point on a share nine times in ten, but another choice of orbitals often changes a share by 10 to 60% of itself, and typically moves a centre by 0.1 eV, or by 0.3 for an early metal's d and 0.7 for a metal's p."}, "notes": ["Our DFT code projects the states on free atoms' orbitals, made orthogonal by Löwdin's method, and our own script averages over energy, so counts and shares are approximate.", "A shell's centre is the mean energy of the middle 80% of its filled states, over all its element's atoms, and its marks are the means around their 10% and 90% points. Its count includes its share of the bonds, so a formally empty shell has one too.", "Energies are from the valence-band top, and states are counted down to −12 eV, or −17 for V 3d, Ga 4s and Ga 4p. A shell may have gaps between its marks, so its centre is a mean and needn't be a level. Weight in a distant band can pull a mark far out, and the centre too.", "The shares of the highest filled and the lowest empty state are means over any states that are degenerate with them. Those within 0.3 eV can differ, since a flatter band nearby can outweigh that state.", "The rest of the states lies in shells that aren't named, such as most elements' outer s, or in no orbital, as between the atoms. Most metals' empty p shells aren't projected on, so their neighbours' counts and shares take in part of that weight.", "The remaining notes are on the crystal's structure and ground state.", "r²SCAN puts the magnetic metals Cr, Fe and Co too low in energy beside many of their compounds, so one that has been made can seem unstable, most of all where that element is among its competing phases.", "r²SCAN can choose the wrong magnetic order, or give one to a crystal that really has none."], "caution": "The crystal's structure or ground state is in some doubt; see the notes after the results.", "structure": {"cell": {"a": 5.779}, "sites": [["V", "4a", 0, 0, 0], ["Co", "4c", 0.25, 0.25, 0.25], ["Cu", "4d", 0.75, 0.75, 0.75], ["Ga", "4b", 0.5, 0.5, 0.5]], "relaxed_in": "r²SCAN", "starting_structure": "a calculated one from the Alexandria database"}, "values": {"filled_shells": {"V 3d": {"electrons_per_atom": 4.0, "centre_eV": -2.17, "lower_mark_eV": -4.9, "upper_mark_eV": -0.4}, "Co 3d": {"electrons_per_atom": 7.9, "centre_eV": -2.22, "lower_mark_eV": -4.0, "upper_mark_eV": -0.9}, "Cu 3d": {"electrons_per_atom": 9.7, "centre_eV": -3.81, "lower_mark_eV": -4.8, "upper_mark_eV": -2.1}, "Ga 4s": {"electrons_per_atom": 1.2, "centre_eV": -7.98, "lower_mark_eV": -9.8, "upper_mark_eV": -3.8}, "Ga 4p": {"electrons_per_atom": 2.9, "centre_eV": -3.94, "lower_mark_eV": -6.6, "upper_mark_eV": -1.1}}, "shares_within_0.3_eV_of_the_valence_band_top_percent": {"V 3d": 44, "Co 3d": 33, "Cu 3d": 11, "Ga 4p": 8, "the rest": 4}, "shares_within_0.3_eV_of_the_conduction_band_bottom_percent": {"V 3d": 55, "Co 3d": 32, "Ga 4p": 5, "Cu 3d": 3, "the rest": 5}, "shares_of_the_highest_filled_state_percent": {"Co 3d": 59, "V 3d": 27, "Cu 3d": 6, "Ga 4p": 5, "the rest": 3}, "shares_of_the_lowest_empty_state_percent": {"V 3d": 50, "Co 3d": 27, "Ga 4p": 9, "Cu 3d": 4, "Ga 4s": 1, "the rest": 10}}, "ground_state": {"method": "r²SCAN", "program": "our DFT code", "energy_above_hull_meV_per_atom": 125, "magnetic_order": "antiferromagnetic"}, "notes_on_the_results": {"notes": ["The remaining notes are on the crystal's structure and ground state.", "In its magnetic order, a distortion strains the crystal by up to 0.2% and shifts atoms by up to 0.01 Å, which is averaged out in the structure that is given.", "Calculated moments can open a gap as narrow as this crystal's in one that is really a metal, as r²SCAN's do in TaSe₂, though a real gap may also be wider."]}, "run_times": {"this_property": ["Our DFT code, r²SCAN single point with density of states, 2 runs (8 atoms, 9×9×9 k-mesh, 16×16×16 k-mesh for the density of states, spin-polarised): 35 s to 1.8 min each on 16 vCPUs."]}}